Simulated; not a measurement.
{"formula": "TlIn2PaCl8", "space_group": "P2/m", "property": "refractive index and optical absorption", "method": {"name": "r²SCAN+rVV10 by independent particles, moved to HSE06's gap, without excitons, local fields, phonons or spin–orbit coupling", "program": "dft", "known_error": "In our tests on 54 crystals with direct gaps over 1.2 eV, it missed the refractive index measured below the gap by 3% on average, while Abbe numbers were about a quarter too high, and absorption near the edge was often only half the measured."}, "notes": ["The onsets share the error of HSE06's gap. In our three tests on gaps that end in an empty f level, HSE06 without spin–orbit coupling lay 0 to 1.1 eV above the measured optical gap.", "In our tests on five halides of Tl or Pb, HSE06's gap with the coupling was 0.4 to 1.0 eV narrower than the measured one.", "Coordinates of k are in the reciprocal axes of the conventional cell.", "The remaining notes are on the crystal's structure and ground state.", "Few compounds of Pa have been made, so a missing competing phase is likelier than usual.", "Where empty 5f levels set the gap, that in r²SCAN+rVV10 can be far narrower than a hybrid functional's, and we haven't tested it against measurement.", "With spin–orbit coupling a gap in r²SCAN+rVV10 is usually too narrow, so it needn't be nearer the real one than the gap without."], "caution": "Some of these results are doubtful; see the notes after them.", "structure": {"cell": {"a": 5.812, "b": 9.415, "c": 7.362, "beta": 104.98}, "sites": [["Tl", "1a", 0, 0, 0], ["In", "2l", 0.5, 0.2226, 0.5], ["Pa", "1b", 0, 0.5, 0], ["Cl", "2m", 0.5324, 0, 0.2555], ["Cl", "2n", 0.4227, 0.5, 0.2038], ["Cl", "4o", 0.0661, 0.2995, 0.7797]], "relaxed_in": "r²SCAN+rVV10", "starting_structure": "a calculated one from the Alexandria database"}, "values": {"refractive_index_at_long_wavelengths": 2.0, "electronic_permittivity": 4.0, "refractive_index_at_589_nm": 2.33, "refractive_index_at_589_nm_by_polarisation": {"at 23° from a": 2.03, "along b": 2.34, "at 38° from c": 2.6}, "birefringence_at_long_wavelengths": 0.142, "birefringence_at_589_nm": 0.574, "abbe_number": null, "onset_of_direct_absorption_at_1_per_μm_eV": 2.06, "onset_above_band_gap_eV": 0.24, "onset_of_direct_absorption_at_10_per_μm_eV": 2.23, "direct_absorption_at_589_nm_per_μm": 1.5, "efficiency_of_an_ideal_solar_cell_0.5_μm_thick_by_direct_absorption_percent": 18.8}, "ground_state": {"method": "r²SCAN+rVV10", "program": "dft", "energy_above_hull_meV_per_atom": 80, "magnetic_order": "none"}, "notes_on_the_results": {"notes": ["Every transition is moved up by 0.92 eV, which makes the least direct gap 1.82 eV, as in HSE06. That is also its band gap.", "The transition across r²SCAN+rVV10's least direct gap, at the zone-boundary point k = (0.5, 0, −0.5), is forbidden or nearly so: its Kane energy 2|p|²/m is under 0.01 eV. The first transition at that point whose mean Kane energy is 1 eV or more lies 2.69 eV higher.", "Some polarisation reaches 1 per μm at 2.03 eV, and at 2.12 eV all of them do, a spread of 0.09 eV. The first polarisation lies at 36° from a and the last along b, 90° apart.", "Up to 9 eV, the mean ε₂, smoothed by 0.1 eV, has peaks of 1.9 at 2.6 eV, 3.7 at 4.8 eV and 6.6 at 6.9 eV.", "Light of 589 nm lies above the direct gap, so the index there is the real part of a complex one, which we haven't tested and which can change fast with the wavelength. The mean index rises by 0.2258 from 656 to 486 nm, for an Abbe number of 5.9, which doesn't count, since the crystal absorbs at or near those wavelengths.", "Sunlight (AM1.5G) offers 19.1 mA/cm² above the band gap of 1.82 eV, of which a film 500 nm thick on a mirror, with no reflection at its front, absorbs 13.5. With only the radiative loss of a perfect absorber with that gap, a film's efficiency would be 18.8%. That is as uncertain as the absorption near the edge.", "The shift exceeds the gap that it corrects, so the strength of the absorption near the edge is uncertain. Local fields would lower the index and the absorption most for light polarised perpendicular to its layers. In our tests on four layered semiconductors, that index less the one within the layers was 0.2 to 0.6 too high, so a large birefringence may be half the real one, and a small one many times too small or of the wrong sign. If p, d or f levels of Tl and Pa form a band edge, spin–orbit coupling mixes them, which can brighten a weak or forbidden transition, though not one that parity forbids, and can shrink the spread between polarisations. r²SCAN+rVV10 misplaces the f levels of Pa, so the transitions from or to them are unreliable.", "Spin–orbit coupling, which is left out, narrows the least direct gap by 0.17 eV, and may move the onsets by as much. The absorption at 589 nm could then be much stronger.", "The remaining notes are on the crystal's structure and ground state.", "The crystal's relaxation moved far from the starting structure."]}, "run_times": {"this_property": ["HSE06 single point with band energies (12 atoms, 40 k-points, bands at 5 k-points): 2.9 min on 32 vCPUs (Intel Xeon).", "r²SCAN+rVV10 single point with independent-particle optics (12 atoms, 80 k-points, 40-point k-mesh for the optics, 134 bands, k·p interpolation between the k-points): 57 s on 16 vCPUs (Intel Xeon).", "r²SCAN+rVV10 single point with independent-particle optics (12 atoms, 80 k-points, 1 k-point for the optics, 32 empty bands): 21 s on 16 vCPUs (Intel Xeon).", "Together these used 1.9 vCPU-hours."]}}